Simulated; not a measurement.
{"material": "amorphous Al₀.₆La₀.₄O₁.₅ on GaN", "family": "amorphous insulators on GaN and silicon carbide", "design": {"channel": "GaN", "host": "Al", "guest": "La", "share": 0.4, "nitrogen": 0}, "what": "one cell of amorphous Al₀.₆La₀.₄O₁.₅", "formula": "Al25La17O63", "method": "Quenched from the melt with the learned potential PET-MAD, which also gave the vibrations, and relaxed with its cell in r²SCAN (our DFT code). The gap with vibrations is from one snapshot, so its difference from the gap at rest is noisy. A gap is at Γ. It passes over one filled level for every 20 anions, and up to as many empty ones that are spread over fewer than ten atoms. The optical permittivity is from r²SCAN in VASP.", "check_against_measurements": {"summary": "Barriers for holes were compared with 18 photoemission values from three groups, mostly of simple oxides on GaN. A change of insulator within one group's values was 0.63 eV off, against 1.03 eV for predicting no change, but among the metal oxides alone it was hardly better than predicting no change. Barriers for electrons failed the same check (1.6 eV off, no better than no change), and oxynitrides, the interface's own dipole and the other properties are unchecked.", "properties": {"barrier for holes": {"bar": "missed, with an error in a change of 0.63 eV, where 0.5 was allowed and predicting no change gives 1.03", "least_change_taken_as_resolved": "0.65 eV"}}, "failed": {"barrier for electrons": "an error in a change of 1.63 eV, against a bar of 0.50 and 1.60 for predicting no change"}}, "known_limit": "Against 12 measured cases on GaN and SiC, ten of this method's conduction edges were within about 0.8 eV, as often high as low. MgO's was about 3 eV too low, and that of an oxide of Al and Ti 1.5 eV too high. So a change in the barrier for electrons between insulators was no better than predicting none.", "caveats": ["By our own rule, a cell is partly crystallised if its cations' strongest Bragg peak is over half a perfect crystal's. Glassy ones have 0.15 to 0.4 of it, and some lie between.", "The hybrid's gaps of these glasses can miss those of real films by about 2 eV either way. Silica's is 9.9 eV against a measured 8.9 (Afanas'ev and Stesmans, 2000), and MgO's barriers on GaN are 2.3 eV for holes and 0.1 for electrons, against a measured 1.2 and 2.8 (Supardan and colleagues, 2019)."], "quench_ps": 14.4, "partly_crystallised": false, "density_g_cm3": 4.39, "optical_permittivity_zz": 3.21, "gap_ev": {"r2scan": 4.397, "hse06": 5.468, "dielectric_dependent_pbe0": 6.781, "dielectric_dependent_pbe0_with_vibrations": 6.621}, "cations": {"Al": {"anions_around": 4.08, "median_bond_angstrom": 1.766}, "La": {"anions_around": 7.0, "median_bond_angstrom": 2.534}}, "largest_force_left_ev_angstrom": 0.031, "structure_from_learned_potential": {"lattice_angstrom": [[11.56, 0.0, 0.0], [0.0, 11.56, 0.0], [0.0, 0.0, 11.56]], "sites_fractional": [["O", 0.1496, 0.8862, 0.4452], ["Al", 0.4314, 0.9138, 0.7795], ["Al", 0.1418, 0.2111, 0.0835], ["La", 0.4921, 0.6151, 0.9232], ["Al", 0.0237, 0.9693, 0.4721], ["Al", 0.6881, 0.3457, 0.4546], ["O", 0.8065, 0.1423, 0.2023], ["O", 0.4074, 0.2588, 0.1798], ["O", 0.1473, 0.7809, 0.08], ["O", 0.8663, 0.2118, 0.6412], ["O", 0.9294, 0.5167, 0.0245], ["O", 0.7704, 0.9405, 0.9406], ["La", 0.8855, 0.543, 0.4669], ["La", 0.3391, 0.9621, 0.4555], ["O", 0.9303, 0.338, 0.1648], ["La", 0.976, 0.9613, 0.9714], ["Al", 0.9395, 0.6096, 0.9045], ["La", 0.2849, 0.3554, 0.8548], ["Al", 0.9347, 0.0802, 0.6845], ["Al", 0.6155, 0.4397, 0.6751], ["O", 0.1208, 0.3462, 0.0098], ["O", 0.3369, 0.9572, 0.8953], ["O", 0.6195, 0.3005, 0.096], ["O", 0.3074, 0.7167, 0.2739], ["O", 0.1658, 0.2368, 0.2329], ["Al", 0.7178, 0.2068, 0.6592], ["Al", 0.2853, 0.7905, 0.1424], ["O", 0.6816, 0.0996, 0.7543], ["O", 0.0741, 0.6191, 0.8431], ["La", 0.2006, 0.0726, 0.7706], ["O", 0.0105, 0.1341, 0.0796], ["O", 0.3869, 0.7338, 0.0378], ["La", 0.3993, 0.6179, 0.6207], ["O", 0.5024, 0.0681, 0.0594], ["O", 0.7065, 0.4579, 0.5537], ["Al", 0.4824, 0.3676, 0.1019], ["O", 0.3349, 0.1634, 0.4101], ["Al", 0.7615, 0.7866, 0.9391], ["La", 0.4255, 0.2225, 0.5953], ["O", 0.9573, 0.8436, 0.5274], ["O", 0.2308, 0.2632, 0.6533], ["O", 0.685, 0.3279, 0.7528], ["O", 0.8126, 0.2441, 0.9612], ["La", 0.552, 0.8691, 0.1034], ["Al", 0.7103, 0.9515, 0.7933], ["O", 0.0625, 0.3789, 0.4641], ["O", 0.8366, 0.553, 0.8081], ["O", 0.2271, 0.5041, 0.5753], ["O", 0.5856, 0.356, 0.3457], ["Al", 0.8801, 0.2119, 0.0894], ["La", 0.5899, 0.1905, 0.9105], ["O", 0.6057, 0.5787, 0.7379], ["O", 0.997, 0.1279, 0.8156], ["O", 0.9384, 0.0359, 0.367], ["La", 0.904, 0.3347, 0.8141], ["Al", 0.0889, 0.7626, 0.519], ["O", 0.9218, 0.8988, 0.1655], ["Al", 0.3515, 0.0336, 0.0291], ["Al", 0.8455, 0.9982, 0.2476], ["O", 0.4536, 0.5742, 0.4106], ["O", 0.049, 0.6584, 0.4149], ["O", 0.815, 0.3596, 0.3727], ["Al", 0.6242, 0.8977, 0.3746], ["O", 0.9017, 0.742, 0.9717], ["O", 0.6996, 0.9522, 0.2511], ["O", 0.1064, 0.9129, 0.8332], ["O", 0.4727, 0.4114, 0.6388], ["O", 0.1553, 0.7056, 0.6415], ["O", 0.408, 0.7612, 0.7749], ["O", 0.5647, 0.9386, 0.8388], ["Al", 0.3046, 0.2537, 0.2936], ["La", 0.2068, 0.5426, 0.3615], ["Al", 0.1468, 0.3736, 0.5912], ["La", 0.7453, 0.4517, 0.1857], ["O", 0.0509, 0.0618, 0.5876], ["O", 0.2458, 0.1406, 0.0], ["O", 0.6503, 0.7159, 0.0121], ["O", 0.416, 0.212, 0.8032], ["O", 0.3697, 0.9971, 0.6601], ["O", 0.5081, 0.4954, 0.1803], ["O", 0.4436, 0.4114, 0.9626], ["O", 0.4014, 0.7769, 0.493], ["O", 0.5485, 0.7878, 0.2951], ["Al", 0.7448, 0.6441, 0.7284], ["Al", 0.4349, 0.7145, 0.3591], ["Al", 0.4727, 0.4547, 0.3234], ["La", 0.9809, 0.7078, 0.1849], ["O", 0.7307, 0.7827, 0.7892], ["O", 0.3383, 0.9346, 0.1467], ["O", 0.2883, 0.5526, 0.7969], ["O", 0.8372, 0.9554, 0.6909], ["O", 0.0942, 0.5263, 0.1992], ["O", 0.07, 0.4285, 0.7133], ["Al", 0.1487, 0.5666, 0.7148], ["Al", 0.8177, 0.8378, 0.5845], ["O", 0.811, 0.6834, 0.5995], ["O", 0.3357, 0.3921, 0.3462], ["Al", 0.0329, 0.4348, 0.0983], ["La", 0.9801, 0.2401, 0.3479], ["La", 0.219, 0.7608, 0.8792], ["La", 0.581, 0.151, 0.2478], ["O", 0.8319, 0.594, 0.2816], ["O", 0.5226, 0.0112, 0.3828], ["O", 0.7078, 0.8739, 0.4927], ["O", 0.642, 0.2233, 0.5309]]}, "structure_after_r2scan": {"lattice_angstrom": [[11.509, -0.136, -0.121], [-0.136, 12.028, 0.378], [-0.121, 0.378, 11.064]], "sites_fractional": [["O", 0.1416, 0.8885, 0.4517], ["Al", 0.4352, 0.9174, 0.7711], ["Al", 0.1466, 0.1991, 0.0921], ["La", 0.4759, 0.6147, 0.9446], ["Al", 0.019, 0.9629, 0.4903], ["Al", 0.6719, 0.3484, 0.4472], ["O", 0.809, 0.1386, 0.2169], ["O", 0.3923, 0.2624, 0.1669], ["O", 0.1416, 0.8078, 0.0704], ["O", 0.868, 0.2197, 0.624], ["O", 0.9405, 0.4756, 0.0021], ["O", 0.7817, 0.9214, 0.9361], ["La", 0.876, 0.5373, 0.458], ["La", 0.3379, 0.9575, 0.4449], ["O", 0.9535, 0.3256, 0.1816], ["La", 0.9901, 0.9644, 0.9771], ["Al", 0.9415, 0.5948, 0.9012], ["La", 0.2946, 0.3542, 0.8509], ["Al", 0.9331, 0.0915, 0.6818], ["Al", 0.6094, 0.4433, 0.6742], ["O", 0.1417, 0.3372, 0.0203], ["O", 0.3508, 0.9608, 0.8948], ["O", 0.6175, 0.3111, 0.1161], ["O", 0.2902, 0.7265, 0.2771], ["O", 0.1625, 0.2105, 0.2505], ["Al", 0.7218, 0.2172, 0.6638], ["Al", 0.2819, 0.8056, 0.1387], ["O", 0.7031, 0.1228, 0.7863], ["O", 0.077, 0.6217, 0.8439], ["La", 0.2073, 0.0809, 0.7663], ["O", 0.0096, 0.1322, 0.0757], ["O", 0.3786, 0.744, 0.0392], ["La", 0.4042, 0.6267, 0.6265], ["O", 0.5078, 0.077, 0.0587], ["O", 0.6922, 0.4582, 0.5412], ["Al", 0.4799, 0.3712, 0.1058], ["O", 0.3697, 0.1583, 0.3972], ["Al", 0.768, 0.7757, 0.9218], ["La", 0.422, 0.2346, 0.5871], ["O", 0.9624, 0.8395, 0.5657], ["O", 0.225, 0.2675, 0.6473], ["O", 0.6899, 0.3346, 0.7499], ["O", 0.8097, 0.2679, 0.9859], ["La", 0.5642, 0.8763, 0.0837], ["Al", 0.719, 0.9781, 0.7954], ["O", 0.0482, 0.3893, 0.4714], ["O", 0.8425, 0.5401, 0.7956], ["O", 0.2258, 0.5076, 0.5834], ["O", 0.5503, 0.3557, 0.3553], ["Al", 0.8899, 0.2094, 0.1059], ["La", 0.5907, 0.222, 0.9218], ["O", 0.6061, 0.5767, 0.7336], ["O", 0.997, 0.1336, 0.8172], ["O", 0.9281, 0.0253, 0.3813], ["La", 0.9113, 0.3351, 0.8239], ["Al", 0.0842, 0.7614, 0.5241], ["O", 0.9204, 0.8999, 0.1735], ["Al", 0.3573, 0.0371, 0.0279], ["Al", 0.842, 0.994, 0.2535], ["O", 0.43, 0.5764, 0.4033], ["O", 0.0418, 0.6667, 0.4137], ["O", 0.7988, 0.3529, 0.3636], ["Al", 0.6235, 0.8844, 0.3718], ["O", 0.8946, 0.7096, 0.9786], ["O", 0.6961, 0.9474, 0.2421], ["O", 0.107, 0.9226, 0.8216], ["O", 0.4637, 0.4134, 0.6472], ["O", 0.1695, 0.7013, 0.6419], ["O", 0.4038, 0.7707, 0.7715], ["O", 0.5781, 0.9315, 0.8142], ["Al", 0.3018, 0.2534, 0.2937], ["La", 0.1999, 0.5472, 0.3632], ["Al", 0.1423, 0.382, 0.598], ["La", 0.7765, 0.4358, 0.1557], ["O", 0.0481, 0.0744, 0.5812], ["O", 0.2388, 0.1268, 0.0], ["O", 0.6426, 0.7203, 0.9917], ["O", 0.4131, 0.2089, 0.8052], ["O", 0.3661, 0.0032, 0.65], ["O", 0.472, 0.4999, 0.1683], ["O", 0.4655, 0.4039, 0.9495], ["O", 0.4117, 0.7794, 0.4877], ["O", 0.5479, 0.7826, 0.2833], ["Al", 0.7493, 0.6309, 0.7138], ["Al", 0.4282, 0.7172, 0.3508], ["Al", 0.4503, 0.4592, 0.3232], ["La", 0.9841, 0.7172, 0.1905], ["O", 0.7643, 0.7688, 0.7619], ["O", 0.3456, 0.9386, 0.1534], ["O", 0.2961, 0.5557, 0.8127], ["O", 0.8315, 0.9745, 0.6854], ["O", 0.0983, 0.5319, 0.186], ["O", 0.0835, 0.4261, 0.7352], ["Al", 0.157, 0.5654, 0.7249], ["Al", 0.8133, 0.8269, 0.6054], ["O", 0.8098, 0.6713, 0.5755], ["O", 0.315, 0.3864, 0.3511], ["Al", 0.0519, 0.4234, 0.1005], ["La", 0.9633, 0.2283, 0.3872], ["La", 0.2139, 0.7708, 0.8654], ["La", 0.5645, 0.1477, 0.2643], ["O", 0.8395, 0.5838, 0.2586], ["O", 0.525, 0.9926, 0.3823], ["O", 0.7107, 0.8648, 0.496], ["O", 0.6351, 0.2239, 0.534]]}, "run_times": ["r²SCAN and HSE06 on the channel's crystal in our DFT code (4 atoms): 11 s on 16 vCPUs (Intel Xeon).", "melt, quench and vibrations of the glass with PET-MAD, 6 runs (105 atoms): 1,071 to 1,302 s each on 4 vCPUs (Intel Xeon).", "r²SCAN relaxation of the glass in our DFT code, 6 runs (105 atoms): 210 to 512 s each on 16 vCPUs (AMD EPYC, Intel Xeon).", "levels of the glass in our DFT code, once with HSE06 and twice with dielectric-dependent PBE0, 6 runs (105 atoms): 208 to 375 s each on 16 vCPUs (AMD EPYC).", "melt and quench of the insulator on the channel with PET-MAD, 10 runs (292 atoms): 674 to 2,848 s each on 16 vCPUs (AMD EPYC, Intel Xeon).", "r²SCAN relaxation of the stack in our DFT code, 10 runs (382 atoms): 507 to 1,416 s each on 16 vCPUs (AMD EPYC, Intel Xeon)."]}